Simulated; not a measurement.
{"formula": "Pr4V5Si4O22", "space_group": "P-1", "property": "orbital make-up of the electronic states", "method": {"name": "r²SCAN+U (U = 1 eV on V), with Löwdin's projections of the states", "program": "our DFT code", "known_error": "In our tests on eleven compounds of Cr to Ni, VASP's U, which acts on other orbitals than our DFT code's, gave the d states 1 to 9 points more of the valence edge, in one made the lowest empty state another band's, and moved the d states' centre up by up to 0.4 eV and the anion's p down by up to 0.6 in the five where those were compared, while another choice of orbitals often changes a share by 10 to 60% of itself."}, "notes": ["Our DFT code projects the states on free atoms' orbitals, made orthogonal by Löwdin's method, and our own script averages over energy, so counts and shares are approximate.", "A shell's centre is the mean energy of the middle 80% of its filled states, over all its element's atoms, and its marks are the means around their 10% and 90% points. Its count includes its share of the bonds, so a formally empty shell has one too.", "What a shell has below the lowest energy that is counted, as in the 2s bands of N, O and F, is left out, so its count can be short.", "Energies are from the valence-band top, and states are counted down to −12 eV. A shell may have gaps between its marks, so its centre is a mean and needn't be a level. Weight in a distant band can pull a mark far out, and the centre too.", "The U lowers the filled states of the shell that it acts on and raises the empty ones, so these figures depend on its size.", "The shares of the highest filled and the lowest empty state are means over any states that are degenerate with them. Those within 0.3 eV can differ, since a flatter band nearby can outweigh that state.", "The rest of the states lies in shells that aren't named, such as most elements' outer s, or in no orbital, as between the atoms. Most metals' empty p shells aren't projected on, so their neighbours' counts and shares take in part of that weight.", "The d shell of Pr is wide enough to take in part of the neighbours' states, so its weight in the filled states can be too high.", "The remaining notes are on the crystal's structure and ground state.", "Pr is calculated as trivalent, with its 4f electrons held in the core, so their moment and levels are left out. Its PAW file is pslibrary's, regenerated with an added f projector that was set by agreement with VASP.", "Pr's filled 4f level can really lie above the anions' bands, and narrow the gap greatly.", "In our tests on oxides, the gap in r²SCAN with a U missed measured ones by 0.5 eV on average, and was about as often too wide as too narrow.", "r²SCAN+U can choose the wrong magnetic order, or give one to a crystal that really has none.", "With a U, an order of the d orbitals can distort a crystal far more than it really does."], "caution": "The crystal's structure or ground state is in some doubt; see the notes after the results.", "structure": {"cell": {"a": 5.627, "b": 7.264, "c": 11.09, "alpha": 80.19, "beta": 89.73, "gamma": 67.57}, "sites": [["Pr", "2i", 0.1349, 0.713, 0.2573], ["Pr", "2i", 0.4182, 0.1446, 0.2516], ["V", "1a", 0, 0, 0], ["V", "1b", 0, 0, 0.5], ["V", "1c", 0, 0.5, 0], ["V", "1d", 0.5, 0, 0], ["V", "1e", 0.5, 0.5, 0], ["Si", "2i", 0.202, 0.5921, 0.73], ["Si", "2i", 0.3646, 0.2761, 0.5432], ["O", "2i", 0.0132, 0.4498, 0.1835], ["O", "2i", 0.0688, 0.8216, 0.6598], ["O", "2i", 0.1504, 0.6996, 0.0144], ["O", "2i", 0.2083, 0.1264, 0.5827], ["O", "2i", 0.238, 0.044, 0.8692], ["O", "2i", 0.2534, 0.4345, 0.637], ["O", "2i", 0.2725, 0.9567, 0.1287], ["O", "2i", 0.3206, 0.3772, 0.4023], ["O", "2i", 0.3327, 0.8492, 0.4092], ["O", "2i", 0.3605, 0.2871, 0.021], ["O", "2i", 0.4641, 0.5487, 0.8088]], "relaxed_in": "r²SCAN+U (U = 1 eV on V)", "starting_structure": "a calculated one from the Materials Project"}, "values": {"filled_shells": {"Pr 5d": {"electrons_per_atom": 1.1, "centre_eV": -5.2, "lower_mark_eV": -7.3, "upper_mark_eV": -3.3}, "V 3d": {"electrons_per_atom": 3.1, "centre_eV": -3.01, "lower_mark_eV": -6.3, "upper_mark_eV": -0.3}, "Si 3p": {"electrons_per_atom": 0.9, "centre_eV": -6.87, "lower_mark_eV": -9.2, "upper_mark_eV": -4.6}, "O 2p": {"electrons_per_atom": 5.0, "centre_eV": -4.88, "lower_mark_eV": -7.4, "upper_mark_eV": -3.0}}, "shares_within_0.3_eV_of_the_valence_band_top_percent": {"V 3d": 75, "O 2p": 22, "Pr 5d": 1, "the rest": 2}, "shares_within_0.3_eV_of_the_conduction_band_bottom_percent": {"V 3d": 77, "O 2p": 19, "Pr 5d": 1, "the rest": 2}, "shares_of_the_highest_filled_state_percent": {"V 3d": 71, "O 2p": 26, "Pr 5d": 1, "the rest": 2}, "shares_of_the_lowest_empty_state_percent": {"V 3d": 73, "O 2p": 23, "Pr 5d": 1, "the rest": 2}, "other_spins_edge_below_the_valence_band_top_eV": 2.31, "other_spins_edge_above_the_conduction_band_bottom_eV": 0.75, "top_and_bottom_have_opposite_spins": false}, "ground_state": {"method": "r²SCAN+U", "program": "our DFT code", "energy_above_hull_meV_per_atom": 0, "magnetic_order_without_4f_moments": "ferromagnetic", "kind_of_order_is_decided_in_this_method": false}, "notes_on_the_results": {"notes": ["The remaining notes are on the crystal's structure and ground state.", "The crystal's relaxation began in space group C2/m with 35 atoms in the primitive cell, and didn't keep that symmetry.", "The magnetic order is undecided, since the lowest states are too close to rank with confidence.", "The electrons with a U may settle in several states, and this is the lowest that a search found in this cell."]}, "run_times": {"this_property": ["Our DFT code, r²SCAN+U single point with density of states (35 atoms, 90 k-points, 495-point k-mesh for the density of states, spin-polarised): 6.9 min on 16 vCPUs (AMD EPYC)."]}}